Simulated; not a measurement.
{"formula": "AgCrS2", "space_group": "R-3m", "property": "orbital make-up of the electronic states", "method": {"name": "r²SCAN, with Löwdin's projections of the states", "program": "our DFT code", "known_error": "In our tests on 61 crystals, our DFT code and VASP agreed within 0.05 eV on a centre and 1 point on a share nine times in ten, but another choice of orbitals often changes a share by 10 to 60% of itself, and typically moves a centre by 0.1 eV, or by 0.3 for an early metal's d and 0.7 for a metal's p."}, "notes": ["Our DFT code projects the states on free atoms' orbitals, made orthogonal by Löwdin's method, and our own script averages over energy, so counts and shares are approximate.", "A shell's centre is the mean energy of the middle 80% of its filled states, over all its element's atoms, and its marks are the means around their 10% and 90% points. Its count includes its share of the bonds, so a formally empty shell has one too.", "Energies are from the valence-band top, and states are counted down to −12 eV, or −17 for Cr 3d and S 3p. A shell may have gaps between its marks, so its centre is a mean and needn't be a level. Weight in a distant band can pull a mark far out, and the centre too.", "The shares of the highest filled and the lowest empty state are means over any states that are degenerate with them. Those within 0.3 eV can differ, since a flatter band nearby can outweigh that state.", "The rest of the states lies in shells that aren't named, such as most elements' outer s, or in no orbital, as between the atoms. Most metals' empty p shells aren't projected on, so their neighbours' counts and shares take in part of that weight.", "The remaining notes are on the crystal's structure and ground state.", "r²SCAN can choose the wrong magnetic order, or give one to a crystal that really has none."], "caution": "The crystal's structure or ground state is in some doubt; see the notes after the results.", "values": {"filled_shells": {"Ag 4d": {"electrons_per_atom": 9.8, "centre_eV": -3.77, "lower_mark_eV": -5.0, "upper_mark_eV": -2.5}, "Cr 3d": {"electrons_per_atom": 4.7, "centre_eV": -2.16, "lower_mark_eV": -5.5, "upper_mark_eV": -0.7}, "S 3p": {"electrons_per_atom": 4.7, "centre_eV": -3.12, "lower_mark_eV": -5.5, "upper_mark_eV": -1.0}}, "shares_within_0.3_eV_of_the_valence_band_top_percent": {"S 3p": 75, "Cr 3d": 19, "Ag 4d": 4, "the rest": 2}, "shares_within_0.3_eV_of_the_conduction_band_bottom_percent": {"Cr 3d": 51, "S 3p": 14, "Ag 4d": 2, "the rest": 33}, "shares_of_the_highest_filled_state_percent": {"S 3p": 92, "Ag 4d": 6, "the rest": 1}, "shares_of_the_lowest_empty_state_percent": {"Cr 3d": 54, "S 3p": 8, "Ag 4d": 2, "the rest": 35}}, "structure": {"cell": {"a": 3.528, "c": 21.802}, "sites": [["Ag", "3a", 0, 0, 0], ["Cr", "3b", 0, 0, 0.5], ["S", "6c", 0, 0, 0.1083]], "relaxed_in": "r²SCAN", "starting_structure": "a calculated one from the Alexandria database"}, "ground_state": {"method": "r²SCAN", "program": "our DFT code", "energy_above_hull_meV_per_atom": 0, "magnetic_order": "antiferromagnetic"}, "notes_on_the_results": {"notes": ["The remaining notes are on the crystal's structure and ground state.", "Without a U, the gap in r²SCAN of a compound with moments on an open d shell can be several times too narrow."]}, "run_times": {"this_property": ["Our DFT code, r²SCAN single point with density of states (8 atoms, 8×8×8 k-mesh, 18×18×18 k-mesh for the density of states, spin-polarised): 48 s on 16 vCPUs (AMD EPYC)."]}}